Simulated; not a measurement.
{"formula": "Zr2PdCu", "space_group": "Amm2", "property": "electric field gradients and quadrupole couplings", "method": {"name": "r²SCAN", "program": "our DFT code", "known_error": "In our tests on 74 crystals, none a known magnet or with a U, 83 quadrupole couplings lay typically 10% from the measured ones, but small ones can be far off, and in four salts with nearly degenerate d orbitals Fe's Mössbauer splittings were mostly 1.6 to 3 times too large."}, "notes": ["The gradients are for atoms at rest. Vzz is the tensor's principal value of largest size. A coupling is the size of eQVzz/h, for the isotope's tabulated quadrupole moment Q (Stone, IAEA, INDC(NDS)-0833, 2021). A site's number counts its element's sites in the structure's order.", "The gradient at Pd is what is left of large parts that cancel. In our repeats of gradients over 0.3 × 10²¹ V/m² that passed our other checks, our DFT code's and VASP's sizes differed by over a quarter at 3 of 36 sites of Pd and 12 of 55 of Pt.", "The gradients are those of the magnetic state, whose order, uneven filling of the orbitals or slight distortion can give a site a gradient or an asymmetry that the structure's symmetry forbids. Where it makes a site's atoms differ, the largest is given. An NQR line leaves out the hyperfine field of that order, which would split it."], "caution": "Some of these results are doubtful; see the notes after them.", "values": {"sites": {"Zr1": {"Vzz_1e21_V_per_m2": 2.2, "asymmetry": 0.24, "isotope": "91Zr", "quadrupole_coupling_size_MHz": 9.36, "highest_NQR_line_MHz": 2.78}, "Zr2": {"Vzz_1e21_V_per_m2": 2.32, "asymmetry": 0.07, "isotope": "91Zr", "quadrupole_coupling_size_MHz": 9.86, "highest_NQR_line_MHz": 2.96}, "Pd": {"Vzz_1e21_V_per_m2": 9.76, "asymmetry": 0.16, "isotope": "105Pd", "quadrupole_coupling_size_MHz": 156, "highest_NQR_line_MHz": 46.5}, "Cu": {"Vzz_1e21_V_per_m2": 3.99, "asymmetry": 0.17, "Vzz_axis": "along b", "isotope": "63Cu", "quadrupole_coupling_size_MHz": 21.2, "highest_NQR_line_MHz": 10.7}}}, "structure": {"cell": {"a": 4.249, "b": 3.342, "c": 10.328}, "sites": [["Zr", "2a", 0, 0, 0], ["Zr", "2b", 0.5, 0, 0.2889], ["Pd", "2a", 0, 0, 0.7217], ["Cu", "2b", 0.5, 0, 0.5615]], "relaxed_in": "r²SCAN", "starting_structure": "a calculated one from the Alexandria database"}, "ground_state": {"method": "r²SCAN", "program": "our DFT code", "energy_above_hull_meV_per_atom": 34, "magnetic_order": "antiferromagnetic", "kind_of_order_is_decided_in_this_method": false}, "notes_on_the_results": {"notes": ["By Löwdin's projections, Cu's d orbitals hold 9.63 electrons, and dxy + dx²−y² − (dxz + dyz)/2 − dz² is −0.03, with z along the axis of Vzz. These counts move charge from anions to cations, so they compare only between sites with like neighbours, and to about 0.03 electron. A positive imbalance makes Vzz more positive, but uneven p orbitals, which aren't counted, often outweigh it.", "At Zr1, Zr2 and Pd, a coarser mesh of k-points may change the gradient by up to a quarter, or by 0.04 × 10²¹ V/m² where it is small.", "The remaining notes are on the crystal's structure and ground state.", "The magnetic order is undecided, since the lowest states are too close to rank with confidence. DFT often gives a metal weak moments that the real one lacks, so this one's may not be real."]}, "run_times": {"this_property": ["Our DFT code, r²SCAN single point with electric field gradients, 2 runs (8 atoms, spin-polarised): 2.6 min (1,232 k-points) and 4.1 min (2,736 k-points) on 16 vCPUs (Intel Xeon).", "Our DFT code, r²SCAN single point (8 atoms, 1,500 k-points, spin-polarised): 1.9 min on 16 vCPUs (AMD EPYC).", "Together these used 2.3 vCPU-hours."]}}